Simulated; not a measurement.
{"step": "Ti(N(CH3)2)(NH3)* → Ti(NH3)* + N(CH3)2*", "face": "TiN(100)", "about": "Part of a network of reactions for the thermal atomic layer deposition of TiN on itself. The slab was cut from the crystal at rev-vdW-DF2's lattice (a = 4.230 Å), and is 6.4 Å thick, with its lowest 50% of atoms held and N and Ti outermost. In rev-vdW-DF2 it had the lowest surface energy of 6 endings with the film's own formula, of 6 low-index faces that aren't polar, each in its smallest cell. In rev-vdW-DF2's tests of this slab with Cl, CO and an adatom, a finer k-mesh than the energies' moved an energy of adsorption by up to 0.03 eV (1.4%), a wider cell (where the site was the same) by 0.010 eV (0.5%), and more held layers by 0.12 eV (6.2%), where the percentages are of those energies' mean size. Its low work function can bring the program's warning of density in the vacuum, but 7.5 Å more vacuum moved the energies of NH₃, NH₂ and Br by under 0.001 eV (0.1% of their binding). Vibrations are taken on a rigid slab, so by the reduced mass the stretch of a bond to one of its N, other than H's, can be a quarter or more too low.", "method": "Plane-wave PAW DFT in our DFT code. rev-vdW-DF2 made the structures and vibrations, from starts that learned potentials proposed, and r²SCAN+rVV10, optB88-vdW and RPBE are single points on those structures. optB88-vdW is close kin to rev-vdW-DF2, so their agreement shows little, and RPBE has no dispersion, so it binds large fragments too weakly. A star marks what is adsorbed. Each fragment is alone in its cell on a clean face, where a film that grows is crowded and rough. Energies are electronic, with no zero-point energy unless they say so. The slab is Ti48N48, with its lowest 48 atoms held, in a cell of 1.07 nm² by 25 Å, with a dipole correction. Its k-mesh is 2×2 shifted for structures and 3×3 for energies, which are extrapolated from a Gaussian smearing of 0.2 eV. Each energy had a search for lower electronic states. rev-vdW-DF2's also tested for a magnet, and the other methods have spin only where it found one. Wavenumbers are with the slab held still, so by the reduced mass the stretch of a bond to one of its atoms is too low, by up to about half where that atom is much the lighter. Reactants and products are each at their lowest found, and apart, from runs that aren't among those timed here. Atoms count as bonded within 1.22 times the sum of their covalent radii plus 0.1 Å, and hollows of different stacking aren't told apart.", "search": "The learned potential PET-MAD began 18 scans and 40 guesses with the bonds half made, and refined the lowest, which it also tried at 24 other places. Another learned potential climbed from 32 copies of the lowest tops. DFT tried 2 of the lowest paths, and a lower one may exist. Moves between sites and conformers are taken to be faster than the step. One calculator jumped between all these structures, which is the likely cause of any warning on its trajectory's energy.", "known_errors": ["Against 15 barriers of small molecules on Ru, Rh, Ir and NiAl, derived from measurements (three are those of functionals that match molecular beams, one of them RPBE), the mean absolute error was 0.41 eV (46% of the mean size) in rev-vdW-DF2, 0.50 (55%) in r²SCAN+rVV10, 0.35 (39%) in optB88-vdW and 0.16 (18%) in RPBE. On average rev-vdW-DF2 put the 7 from the gas 0.56 eV (77%) too low, the 5 splittings on the surface 0.29 eV (31%) too low and the 3 recombinations 0.28 eV (22%) too high. In rev-vdW-DF2, 29 differences between them of over 0.2 eV (0.87 on average) were 58% off, and 86% had the right sign. So rev-vdW-DF2 missed our pass mark (0.2 eV and 25%, with differences under 50% off and 85% right in sign). RPBE met it. Trends between faces are barely tested. No measured case had a halogen, a precursor or a large ligand, or was on Mo or a silicide.", "In all 26 whole reactions that were checked against tabulated enthalpies (of metal halides, carbonyls and RuO₄), all four methods put the way from the gaseous precursor to the film too far uphill, by a mean 1.6 to 1.9 eV a molecule (47% to 57% of the mean size). Their spread doesn't show this error, and how it's shared among the steps is unknown.", "A random 162 steps were searched again on PET-MAD alone, about three times as hard and from another seed. In rev-vdW-DF2 its top was over 0.1 eV lower (about 14% of a typical barrier) in 24, and that much higher in 11. Only 10 of the lower ones were converged saddles that lead to the products, and those were at most 0.5 eV lower.", "As a test of the program alone, VASP made r²SCAN+rVV10 single points on the same structures for 1099 steps of smaller fragments without spin. Its barriers differed from our DFT code's by a mean 0.004 eV (0.6% of their mean size), and by at most 0.03."], "outcome": "On the lowest proposed path DFT couldn't converge this step's saddle, so the barrier is only an estimate, which may be too high or too low. The top is no stationary point: DFT relaxed it with its reacting coordinates held where PET-MAD's path was highest, and with springs on any other bond within the adsorbate that was about to part. ", "reaction_energy_eV": {"rev-vdW-DF2": 1.33, "r²SCAN+rVV10": 1.41, "optB88-vdW": 1.31, "RPBE": 1.11, "range": "0.30 eV, 23% of their mean size (0.10 eV without RPBE)", "signs": "agree"}, "in_rev-vdW-DF2": {"apart": {"Ti(N(CH3)2)(NH3)*": "Ti to 1 N and 4 Ti; N to 1 Ti", "Ti(NH3)*": "Ti to 2 N and 2 Ti", "N(CH3)2*": "N to 1 Ti"}, "at_the_top": {"bonds_to_the_slab_Å": {"Ti1–N(s)": [1.99, 2.09], "Ti1–Ti(s)": [2.44, 2.49], "N6–Ti(s)": [2.15]}, "own_bonds_Å": {"C2–N6": 1.46, "N6–C7": 1.46, "Ti1–N11": 2.2}, "bader_charge_e": 0.37, "bader_charges_e": {"Ti1": 1.06, "C2": 0.31, "N6": -1.11, "C7": 0.33, "N11": -1.18}, "work_function_eV": {"clean": 3.17, "with_it": 2.55}, "d_band_centre_of_the_bonded_atoms_when_clean_eV": 0.79, "largest_move_of_a_slab_atom_Å": 0.25, "wavenumbers_cm-1": "38i 55 70 119 143 167 213 227 238 254 257 279 317 336 407 470 482 653 901 1028 1065 1099 1116 1160 1183 1368 1394 1404 1426 1438 1452 1550 1609 2690 2752 2788 2820 2823 2960 2964 3377 3459"}}, "notes": ["In rev-vdW-DF2, r²SCAN+rVV10, optB88-vdW, RPBE the top lies below the reactants or the products, so the barrier is only the rise to the higher of those."], "run_times": ["a search for a fragment's poses with the learned potential PET-MAD (110 atoms): 717 s on 16 vCPUs (AMD EPYC).", "a search for a step's saddles with the learned potential PET-MAD (110 atoms): 3,018 s on 16 vCPUs (Intel Xeon).", "rev-vdW-DF2 search for a saddle and its ends in our DFT code, with the learned potential PET-MAD choosing the steps, 2 runs (110 atoms): 1,273 to 1,340 s each on 16 vCPUs (AMD EPYC, Intel Xeon).", "rev-vdW-DF2 relaxation of a slab in our DFT code (96 atoms): 72 s on 16 vCPUs (Intel Xeon).", "rev-vdW-DF2 single point on a slab in our DFT code, with a search for lower electronic states, 3 runs (96 to 110 atoms): 53 to 624 s each on 16 vCPUs (AMD EPYC, Intel Xeon).", "r²SCAN+rVV10 single point on a slab in our DFT code, with a search for lower electronic states, 2 runs (96 to 110 atoms): 141 to 144 s each on 16 vCPUs (AMD EPYC).", "optB88-vdW single point on a slab in our DFT code, with a search for lower electronic states, 2 runs (96 to 110 atoms): 53 to 54 s each on 16 vCPUs (AMD EPYC).", "RPBE single point on a slab in our DFT code, with a search for lower electronic states, 2 runs (96 to 110 atoms): 55 to 125 s each on 16 vCPUs (Intel Xeon).", "searches for saddles and their ends with a learned potential, and not DFT (110 atoms): 28 s on one shared H100.", "rev-vdW-DF2 force constants of an adsorbate by finite differences in our DFT code, 3 runs (110 atoms): 341 to 693 s each on 16 vCPUs (AMD EPYC, Intel Xeon)."]}